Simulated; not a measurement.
{"formula": "C4H5NO2S2", "space_group": "P2_12_12_1", "property": "refractive index and optical absorption", "method": {"name": "r²SCAN+rVV10 by independent particles, moved to HSE06's gap, without excitons, local fields, phonons or spin–orbit coupling", "program": "dft", "known_error": "In our tests on three crystals of molecules or rare-gas atoms the refractive index was 6 to 9% too high, partly because their relaxed cells are denser than the measured ones."}, "notes": ["The onsets rest on HSE06's gap, which is too narrow in such crystals, and leave out excitons, which lower a real edge and so take back much of that error, or reverse it. In our two tests, that gap lay 0.3 and 0.4 eV above the measured edge of absorption.", "The remaining notes are on the crystal's structure and ground state.", "In a crystal of molecules, the gap in r²SCAN+rVV10 was typically 35 to 45% narrower than by G₀W₀ in our tests."], "structure": {"cell": {"a": 4.928, "b": 7.615, "c": 15.862}, "sites": [["C", "4a", 0.0284, 0.1869, 0.1266], ["C", "4a", 0.0919, 0.1793, 0.2214], ["C", "4a", 0.1753, 0.0589, 0.6315], ["C", "4a", 0.1764, 0.3412, 0.0862], ["H", "4a", 0.0795, 0.6276, 0.243], ["H", "4a", 0.0857, -0.0016, 0.0295], ["H", "4a", 0.1493, 0.5875, 0.0734], ["H", "4a", 0.1894, 0.7026, 0.3837], ["H", "4a", 0.1475, 0.3063, 0.2477], ["O", "4a", 0.0357, 0.4884, 0.0932], ["O", "4a", 0.0998, 0.6702, 0.5547], ["N", "4a", 0.1252, 0.0235, 0.0912], ["S", "4a", 0.0104, 0.7257, 0.9054], ["S", "4a", 0.1216, 0.9705, 0.7316]], "relaxed_in": "r²SCAN+rVV10", "starting_structure": "a measured one from the Crystallography Open Database"}, "values": {"refractive_index_at_long_wavelengths": 1.87, "electronic_permittivity": 3.49, "refractive_index_at_589_nm": 1.92, "refractive_index_at_589_nm_by_polarisation": {"along a": 1.9, "along b": 1.97, "along c": 1.89}, "birefringence_at_long_wavelengths": 0.07, "birefringence_at_589_nm": 0.08, "abbe_number": 22, "onset_of_direct_absorption_at_1_per_μm_eV": 4.15, "onset_above_band_gap_eV": 0.17, "onset_of_direct_absorption_at_10_per_μm_eV": 4.3, "direct_absorption_at_589_nm_per_μm": 0, "efficiency_of_an_ideal_solar_cell_0.5_μm_thick_by_direct_absorption_percent": 0.0}, "ground_state": {"method": "r²SCAN+rVV10", "program": "dft", "energy_above_hull_meV_per_atom": 174, "magnetic_order": "none"}, "notes_on_the_results": {"notes": ["Every transition is moved up by 0.86 eV, which makes the least direct gap 4.01 eV, as in HSE06. The band gap in HSE06 is 3.98 eV, and without phonons nothing is absorbed between the two.", "The transition across r²SCAN+rVV10's least direct gap, at Γ, is forbidden or nearly so: its Kane energy 2|p|²/m is under 0.01 eV. The first transition at that point whose mean Kane energy is 1 eV or more lies 0.92 eV higher.", "Some polarisation reaches 1 per μm at 4.11 eV, and at 4.22 eV all of them do, a spread of 0.11 eV. By axis, it is first reached at 4.11 eV along a, 4.16 eV along b and 4.22 eV along c.", "Up to 11 eV, the mean ε₂, smoothed by 0.1 eV, has peaks of 4.3 at 5.0 eV, 1.6 at 7.0 eV, 2.7 at 7.9 eV and 4.2 at 9.2 eV.", "The remaining notes are on the crystal's structure and ground state.", "Its volume ends 6% smaller than in the measured structure from which it began. The calculation leaves out thermal and zero-point expansion."]}, "run_times": {"this_property": ["HSE06 single point with band energies (56 atoms, 8 k-points, bands at 5 k-points): 28 s on 16 vCPUs (AMD EPYC).", "r²SCAN+rVV10 single point with independent-particle optics (56 atoms, 30 k-points, 241 bands, k·p interpolation between the k-points): 73 s on 16 vCPUs (Intel Xeon).", "r²SCAN+rVV10 single point with independent-particle optics (56 atoms, 30 k-points, 1 k-point for the optics, 80 empty bands): 52 s on 16 vCPUs (Intel Xeon).", "Together these used 41 vCPU-minutes."]}}